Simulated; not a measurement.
{"material": "ZrO2 with Sc on 6.25% of the cation sites and W on 3.12% of the cation sites, stress-free", "series": ["Fluorite oxides with 2 Sc on cation sites and 1 W on cation sites, in a cell of 32 formula units, stress-free: the host changes", "ZrO2 with 2 X on cation sites and 1 W on cation sites, in a cell of 32 formula units, stress-free: the element X changes", "ZrO2 with 2n Sc on cation sites and n W on cation sites, in a cell of 32 formula units, stress-free: the number n changes"], "method": "Plane-wave PAW DFT in our DFT code, with static nuclei, in a neutral periodic cell of 32 formula units, Zr29Sc2WO64. Structures were searched with the learned potential PET-MAD, which also proposed the steps, and relaxed on r²SCAN+rVV10's forces at the k-point (¼, ¼, ¼). Values in r²SCAN, PBEsol and LDA are each relaxed again in that functional, on its own lattice, and HSE06's are single points on the r²SCAN+rVV10 structures. Energies, gaps and charges are taken on four k-points that include Γ, after a search for lower electronic states, which also tries spin in the main method, and in the others if the gap is narrow. A gap is between the last filled and the first empty level there, a defect's included. The smooth cutoff is centred at 570 eV, or 510 eV in HSE06. The cell's edges are free and its angles held, but for the monoclinic phase's own. The polar phase's long axis is a, its polar and spacer layers alternate along b, and its polar axis is c. Space groups are those of the pure oxides. Each phase was tested for a plateau by relaxing its atoms further, towards 0.001 eV/Å, and then its cell if they moved, and any fall of over 0.5 meV per formula unit was kept. The cations are in one fixed quasi-random arrangement. Coordinations are Hoppe's effective ones, with their weighted bond lengths. The search for the tetragonal phase leans against forms in which Hf and Zr lose their eighth bond, and of two searches for a sevenfold phase, one that keeps it whole is preferred to one that half collapses. Two cells' levels are lined up by the mean electrostatic potential at their O atoms. There is no vibrational, surface or interface energy.", "known_errors": ["The checks against measurements give mean differences, for r²SCAN+rVV10 unless another method is named. Our marks were set beforehand. A value's is in brackets, and changes between compositions or stresses have to be within 50% of their size, with 80% going the right way.", "The polar phase's lattice constants, against measured ones of HfO2 with Ce, Y or Zr and of ZrO2: 0.6% off on 16 values (mark 1%). This met our marks.", "The HSE06 gap, against a film of Hf0.5Zr0.5O2: 6% too high on 1 value (mark 10%). This met our marks.", "The tetragonal phase's energy over the monoclinic's at 0 K, against the heats of that change in hot HfO2 and ZrO2: 28% too high on 2 values (mark 30%); the change is 98% off. This missed our marks.", "Whether the dopants with which one lab found a high remanent polarisation (Y, La, Sr, Ba, Nd, Sm and Er) favour polar over monoclinic HfO2, at 6.25%, more than those with a low one (Al, Ga, In, Mg, Co and Ni): 42 of 42 pairs go the right way. This met our marks. The order within either group wasn't tested.", "Which way HfO2's phases move with more Y, Sr, Ba, Mg or Ce, against experiment: 5 of 6 go the right way. This met our marks. The wrong one is Mg's.", "Other dopants weren't checked, nor the effects of vacancies or strain.", "VASP's r²SCAN+rVV10 differs by 6% on 23 energies (of 36 meV per formula unit on average).", "In undoped crystals, on 33 energies (of 47 meV per formula unit on average), the differences from the RPA are 6% for r²SCAN+rVV10, 33% for r²SCAN, 13% for PBEsol, 35% for LDA and 50% for HSE06.", "A doped cell's stress-free phases are searched twice, the second time harder. So a lower form may remain.", "Another quasi-random arrangement of the dopants changed 84 energies between phases by 24% on average, and 28 meV per formula unit at most."], "energy_over_the_polar_phase_meV_per_formula_unit": {"monoclinic (P2₁/c)": {"r²SCAN+rVV10": -33.3, "r²SCAN": -48.9, "PBEsol": -51.7, "LDA": -39.1, "HSE06": -60.2, "methods_agree_on_the_sign": "yes"}, "antipolar orthorhombic (Pbca)": {"r²SCAN+rVV10": -12.0, "r²SCAN": -7.4, "PBEsol": -9.5, "LDA": -12.0, "HSE06": -4.6, "methods_agree_on_the_sign": "yes"}, "tetragonal (P4₂/nmc)": {"r²SCAN+rVV10": 22.8, "r²SCAN": 24.6, "PBEsol": 23.4, "LDA": 9.8, "HSE06": 26.3, "methods_agree_on_the_sign": "yes"}}, "lowest_of_these": {"r²SCAN+rVV10": "monoclinic", "r²SCAN": "monoclinic", "PBEsol": "monoclinic", "LDA": "monoclinic", "HSE06": "monoclinic"}, "r²SCAN+rVV10_over_the_polar_phase_in_two_other_quasi_random_arrangements_searched_once_meV_per_formula_unit": [{"monoclinic": -36.0, "antipolar": -14.0, "tetragonal": 14.3}, {"monoclinic": -34.0, "antipolar": -11.6, "tetragonal": 20.9, "Pbcn": 84.4}], "changes": {"from": "ZrO2, stress-free", "the monoclinic (P2₁/c) phase's energy over the polar phase's, in meV per formula unit": {"r²SCAN+rVV10": 0.9, "r²SCAN": 1.5, "PBEsol": 1.0, "LDA": 0.4, "HSE06": 2.5, "methods_agree_on_the_sign": "too close to tell"}, "the antipolar orthorhombic (Pbca) phase's energy over the polar phase's, in meV per formula unit": {"r²SCAN+rVV10": 1.8, "r²SCAN": 2.6, "PBEsol": 1.7, "LDA": 1.2, "HSE06": 2.8, "methods_agree_on_the_sign": "too close to tell"}, "the tetragonal (P4₂/nmc) phase's energy over the polar phase's, in meV per formula unit": {"r²SCAN+rVV10": -4.0, "r²SCAN": -5.8, "PBEsol": -2.6, "LDA": -0.3, "HSE06": -5.4, "methods_agree_on_the_sign": "too close to tell"}, "the polar phase's gap, in eV": {"r²SCAN+rVV10": -1.43, "r²SCAN": -1.4, "PBEsol": -1.27, "LDA": -1.33, "HSE06": -1.5, "methods_agree_on_the_sign": "yes"}, "the polar phase's last filled and first empty levels, in eV": {"HSE06": [0.06, -1.44]}}, "phases": {"polar orthorhombic (Pca2₁)": {"search": "PET-MAD relaxed 51 starts, of which 51 kept this phase, and r²SCAN+rVV10 refined 2.", "r²SCAN+rVV10": {"a_b_c_A": [5.265, 5.048, 5.076], "volume_per_cation_site_A3": 33.73, "by_element": {"Sc": {"coordination": 6.5, "bond_A": 2.151, "bader_charge_e": 2.13}, "Zr": {"coordination": 6.7, "bond_A": 2.144, "bader_charge_e": 2.69}, "W": {"coordination": 6.2, "bond_A": 1.963, "bader_charge_e": 3.14}, "O": {"coordination": 3.3, "bond_A": 2.133, "bader_charge_e": -1.33}}, "mean_anion_shifts_from_fluorite_A": {"tetragonal_along_a": 0.36, "polar_along_c": 0.283, "antipolar_along_c": 0.28}, "rms_shift_from_the_pure_phase_A": 0.06}, "r²SCAN": {"a_b_c_A": [5.282, 5.06, 5.09]}, "PBEsol": {"a_b_c_A": [5.251, 5.039, 5.064]}, "LDA": {"a_b_c_A": [5.205, 5.004, 5.023]}, "gap_eV": {"r²SCAN+rVV10": 2.97, "r²SCAN": 3.0, "PBEsol": 2.6, "LDA": 2.57, "HSE06": 4.02}}, "monoclinic (P2₁/c)": {"search": "PET-MAD relaxed 51 starts, of which 51 kept this phase, and r²SCAN+rVV10 refined 2.", "r²SCAN+rVV10": {"a_b_c_A": [5.282, 5.117, 5.219], "angles_deg": [90.0, 90.0, 99.2], "volume_per_cation_site_A3": 34.82, "by_element": {"Sc": {"coordination": 6.4, "bond_A": 2.148, "bader_charge_e": 2.12}, "Zr": {"coordination": 6.7, "bond_A": 2.14, "bader_charge_e": 2.68}, "W": {"coordination": 6.3, "bond_A": 1.968, "bader_charge_e": 3.13}, "O": {"coordination": 3.4, "bond_A": 2.132, "bader_charge_e": -1.33}}}, "r²SCAN": {"a_b_c_A": [5.324, 5.143, 5.212], "angles_deg": [90.0, 90.0, 99.4]}, "PBEsol": {"a_b_c_A": [5.288, 5.118, 5.199], "angles_deg": [90.0, 90.0, 99.6]}, "LDA": {"a_b_c_A": [5.23, 5.074, 5.169], "angles_deg": [90.0, 90.0, 99.5]}, "gap_eV": {"r²SCAN+rVV10": 2.89, "r²SCAN": 2.88, "PBEsol": 2.49, "LDA": 2.49, "HSE06": 3.91}, "last_filled_and_first_empty_levels'_shifts_from_the_polar_phase_eV": {"HSE06": [0.0, -0.11]}}, "antipolar orthorhombic (Pbca)": {"search": "PET-MAD relaxed 51 starts, of which 51 kept this phase, and r²SCAN+rVV10 refined 2.", "r²SCAN+rVV10": {"a_b_c_A": [5.249, 5.02, 5.075], "volume_per_cation_site_A3": 33.44, "by_element": {"Sc": {"coordination": 6.8, "bond_A": 2.169, "bader_charge_e": 2.14}, "Zr": {"coordination": 6.8, "bond_A": 2.146, "bader_charge_e": 2.69}, "W": {"coordination": 6.6, "bond_A": 1.983, "bader_charge_e": 3.14}, "O": {"coordination": 3.4, "bond_A": 2.137, "bader_charge_e": -1.33}}}, "r²SCAN": {"a_b_c_A": [5.258, 5.034, 5.09]}, "PBEsol": {"a_b_c_A": [5.237, 5.011, 5.064]}, "LDA": {"a_b_c_A": [5.199, 4.975, 5.022]}, "gap_eV": {"r²SCAN+rVV10": 3.0, "r²SCAN": 2.99, "PBEsol": 2.62, "LDA": 2.61, "HSE06": 4.05}, "last_filled_and_first_empty_levels'_shifts_from_the_polar_phase_eV": {"HSE06": [-0.13, -0.1]}}, "tetragonal (P4₂/nmc)": {"search": "PET-MAD relaxed 75 starts, of which 75 kept this phase, and r²SCAN+rVV10 refined 5.", "r²SCAN+rVV10": {"a_b_c_A": [5.193, 5.079, 5.079], "volume_per_cation_site_A3": 33.49, "by_element": {"Sc": {"coordination": 6.4, "bond_A": 2.162, "bader_charge_e": 2.14}, "Zr": {"coordination": 6.7, "bond_A": 2.154, "bader_charge_e": 2.7}, "W": {"coordination": 4.1, "bond_A": 1.828, "bader_charge_e": 3.08}, "O": {"coordination": 3.2, "bond_A": 2.134, "bader_charge_e": -1.34}}, "rms_shift_from_the_pure_phase_A": 0.11, "share_of_Hf_and_Zr_with_eight_bonds_of_those_that_vacancies_allow": 1}, "r²SCAN": {"a_b_c_A": [5.243, 5.093, 5.09]}, "PBEsol": {"a_b_c_A": [5.17, 5.067, 5.067]}, "LDA": {"a_b_c_A": [5.099, 5.029, 5.029]}, "gap_eV": {"r²SCAN+rVV10": 3.31, "r²SCAN": 3.47, "PBEsol": 2.91, "LDA": 2.85, "HSE06": 4.34}, "last_filled_and_first_empty_levels'_shifts_from_the_polar_phase_eV": {"HSE06": [-0.18, 0.15]}}, "non-polar orthorhombic (Pbcn)": {"search": "PET-MAD relaxed 51 starts, of which 50 kept this phase, and r²SCAN+rVV10 refined 2.", "not_found": "In r²SCAN+rVV10 it relaxed to a structure nearer to the polar phase. It ended 0.06 Å rms from the pure polar phase, with 0 atoms over 0.7 Å from its sites, and 2% of the way to the antipolar phase. That end lies at +0.0 meV per formula unit from the polar phase."}}, "r²SCAN+rVV10_structure_of_the_polar_phase": {"cell_A": [[10.53, 0.0, 0.0], [0.0, 10.097, 0.0], [0.0, 0.0, 10.151]], "fractional_positions": {"Sc": "0.0157 0.0086 0.0002; 0.5200 0.5031 0.5061", "Zr": "0.0164 0.0093 0.4987; 0.9835 0.2395 0.2486; 0.9861 0.2389 0.7492; 0.0145 0.5083 0.9997; 0.0119 0.5090 0.5004; 0.9820 0.7469 0.2522; 0.9832 0.7443 0.7528; 0.2331 0.0105 0.2470; 0.2333 0.0079 0.7495; 0.2620 0.2385 0.9930; 0.2685 0.2420 0.4994; 0.2355 0.5090 0.7489; 0.2681 0.7467 0.9966; 0.2630 0.7414 0.5017; 0.5144 0.0099 0.0021; 0.5152 0.0048 0.5008; 0.4893 0.2431 0.2576; 0.4855 0.2410 0.7497; 0.5167 0.5076 0.9979; 0.4853 0.7405 0.2497; 0.4851 0.7374 0.7456; 0.7355 0.0093 0.2489; 0.7355 0.0084 0.7519; 0.7672 0.2397 0.0002; 0.7660 0.2420 0.5013; 0.7318 0.5097 0.2514; 0.7345 0.5080 0.7501; 0.7674 0.7433 0.9987; 0.7615 0.7397 0.5005", "W": "0.2324 0.5117 0.2496", "O": "0.1341 0.1514 0.1263; 0.1177 0.1458 0.3749; 0.1343 0.1429 0.6235; 0.1196 0.1465 0.8731; 0.0720 0.4197 0.1913; 0.1894 0.4157 0.4153; 0.0700 0.4073 0.6746; 0.1832 0.4109 0.9315; 0.1463 0.6367 0.1329; 0.1138 0.6398 0.3721; 0.1326 0.6436 0.6255; 0.1159 0.6447 0.8792; 0.0685 0.9085 0.1801; 0.1833 0.9087 0.4274; 0.0671 0.9087 0.6768; 0.1833 0.9095 0.9273; 0.3829 0.1195 0.1270; 0.3659 0.1034 0.3758; 0.3838 0.1059 0.6246; 0.3668 0.1033 0.8755; 0.3093 0.3619 0.1895; 0.4338 0.3371 0.4329; 0.3157 0.3389 0.6816; 0.4310 0.3398 0.9324; 0.3790 0.5995 0.1282; 0.3492 0.6035 0.3639; 0.3821 0.6041 0.6205; 0.3675 0.6064 0.8742; 0.3195 0.8440 0.1757; 0.4334 0.8339 0.4314; 0.3166 0.8390 0.6798; 0.4355 0.8392 0.9304; 0.6350 0.1450 0.1271; 0.6164 0.1419 0.3765; 0.6346 0.1427 0.6260; 0.6149 0.1446 0.8771; 0.5646 0.4086 0.1787; 0.6846 0.4056 0.4266; 0.5685 0.4080 0.6853; 0.6842 0.4100 0.9324; 0.6320 0.6445 0.1245; 0.6121 0.6424 0.3752; 0.6343 0.6425 0.6263; 0.6174 0.6449 0.8749; 0.5642 0.9117 0.1832; 0.6838 0.9097 0.4311; 0.5658 0.9087 0.6805; 0.6824 0.9125 0.9339; 0.8832 0.1058 0.1255; 0.8674 0.1072 0.3745; 0.8851 0.1043 0.6249; 0.8650 0.1099 0.8732; 0.8214 0.3444 0.1790; 0.9373 0.3389 0.4313; 0.8191 0.3405 0.6797; 0.9365 0.3409 0.9313; 0.8880 0.6097 0.1260; 0.8631 0.6055 0.3766; 0.8841 0.6061 0.6261; 0.8671 0.6037 0.8765; 0.8137 0.8390 0.1826; 0.9329 0.8394 0.4309; 0.8148 0.8392 0.6816; 0.9309 0.8411 0.9289"}}, "run_times": ["one phase's search with PET-MAD, and its r²SCAN+rVV10 relaxations in our DFT code, 20 runs (96 atoms): 112 to 559 s each on 8 vCPUs (AMD EPYC, AMD EPYC 9755, Intel Xeon).", "tighter r²SCAN+rVV10 relaxations of the phases in our DFT code, 13 runs (96 atoms): 40 to 81 s each on 8 vCPUs (AMD EPYC 9755, Intel Xeon 6975P-C).", "r²SCAN+rVV10 single points in our DFT code, with a search for lower electronic states and Bader charges (96 atoms): 1,784 s on 8 vCPUs (AMD EPYC 9755).", "the phases, bands and saddle relaxed again in r²SCAN, in our DFT code, with steps from PET-MAD (96 atoms): 2,181 s on 8 vCPUs (AMD EPYC 9755).", "tighter r²SCAN relaxations of the phases in our DFT code (96 atoms): 204 s on 8 vCPUs (AMD EPYC 9755).", "r²SCAN single points in our DFT code, with a search for lower electronic states (96 atoms): 614 s on 8 vCPUs (AMD EPYC 9755).", "the phases, bands and saddle relaxed again in PBEsol, in our DFT code, with steps from PET-MAD (96 atoms): 1,358 s on 8 vCPUs (AMD EPYC 9755).", "tighter PBEsol relaxations of the phases in our DFT code (96 atoms): 175 s on 8 vCPUs (AMD EPYC 9755).", "PBEsol single points in our DFT code, with a search for lower electronic states (96 atoms): 154 s on 8 vCPUs (AMD EPYC 9755).", "the phases, bands and saddle relaxed again in LDA, in our DFT code, with steps from PET-MAD (96 atoms): 2,386 s on 8 vCPUs (AMD EPYC 9755).", "tighter LDA relaxations of the phases in our DFT code (96 atoms): 138 s on 8 vCPUs (AMD EPYC 9755).", "LDA single points in our DFT code, with a search for lower electronic states (96 atoms): 192 s on 8 vCPUs (AMD EPYC 9755).", "HSE06 single points in our DFT code, with a search for lower electronic states, 2 runs (96 atoms): 55 to 76 s each on one H100.", "r²SCAN+rVV10 single points in our DFT code, with a search for lower electronic states, 3 runs (96 atoms): 160 to 249 s each on 8 vCPUs (AMD EPYC 9755, Intel Xeon 6975P-C)."]}